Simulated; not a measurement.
{"formula": "C14H14FNO2", "space_group": "P-1", "property": "effective masses", "method": {"name": "r²SCAN+rVV10 without spin–orbit coupling or phonons, as the bare bands' conductivity masses, averaged over each edge's carriers at 300 K", "program": "The DFT code and BoltzTraP2 26.3.1"}, "notes": ["A carrier's mass is the harmonic mean over directions.", "The distance to the next band is the least at one k-point, among the states within 0.1 eV of the edge.", "A density-of-states mass gives the effective density of states at 300 K, and can lie under the conductivity mass where a band isn't parabolic.", "Coordinates of k are in the reciprocal axes of the conventional cell.", "The remaining notes are on the crystal's structure and ground state.", "In a crystal of molecules, the gap in r²SCAN+rVV10 was typically 35 to 45% narrower than by G₀W₀ in our tests."], "caution": "Some of these results are doubtful; see the notes after them.", "values": {"electron_mass_mₑ": 6.1, "electron_masses_by_direction_mₑ": {"at 3° from c": 2.8, "at 2° from a": 11, "at 4° from the normal to the ac plane": 22}, "electron_density_of_states_mass_mₑ": 6.8, "effective_density_of_conduction_states_at_300_K_per_cm3": 4.5e+20, "conduction_bottom_at": "zone-boundary point k = (0, 0, 0.5)", "distance_to_the_next_conduction_band_eV": 0.01, "hole_mass_mₑ": 7.5, "hole_masses_by_direction_mₑ": {"at 8° from [111]": 5.3, "at 16° from [1−1−1]": 7.0, "along [01−1]": 15}, "hole_density_of_states_mass_mₑ": 6.0, "effective_density_of_valence_states_at_300_K_per_cm3": 3.7e+20, "valence_top_at": "Γ", "distance_to_the_next_valence_band_eV": 0.01}, "structure": {"cell": {"a": 7.958, "b": 8.083, "c": 8.802, "alpha": 98.69, "beta": 91.23, "gamma": 97.81}, "sites": [["C", "2i", -0.0113, 0.2452, 0.427], ["C", "2i", 0.0318, 0.9988, 0.2457], ["C", "2i", 0.0862, 0.701, 0.1712], ["C", "2i", 0.083, 0.1181, 0.3752], ["C", "2i", 0.1214, 0.9955, 0.8307], ["C", "2i", 0.1634, 0.7496, 0.6517], ["C", "2i", 0.2196, 0.8705, 0.7788], ["C", "2i", 0.2296, 0.6194, 0.0952], ["C", "2i", 0.2494, 0.4465, 0.137], ["C", "2i", 0.3044, 0.9188, 0.1524], ["C", "2i", 0.3483, 0.4575, 0.2892], ["C", "2i", 0.3837, 0.7587, 0.1286], ["C", "2i", 0.4839, 0.4256, 0.7067], ["C", "2i", 0.4841, 0.753, 0.2796], ["H", "2i", 0.0343, 0.3351, 0.5284], ["H", "2i", 0.1234, 0.3735, 0.1392], ["H", "2i", 0.1628, 0.0896, 0.9304], ["H", "2i", 0.1933, 0.6024, 0.972], ["H", "2i", 0.2391, 0.6506, 0.6136], ["H", "2i", 0.2721, 0.5063, 0.3838], ["H", "2i", 0.3156, 0.3786, 0.045], ["H", "2i", 0.3417, 0.87, 0.8353], ["H", "2i", 0.3691, 0.3308, 0.306], ["H", "2i", 0.3978, 0.1602, 0.7147], ["H", "2i", 0.4108, 0.4219, 0.5994], ["H", "2i", 0.4054, 0.4726, 0.8002], ["H", "2i", 0.4113, 0.799, 0.3781], ["H", "2i", 0.4696, 0.7607, 0.0337], ["O", "2i", 0.051, 0.3662, 0.7968], ["O", "2i", 0.3681, 0.0621, 0.1452], ["N", "2i", 0.1368, 0.8761, 0.1934], ["F", "2i", 0.2279, 0.1078, 0.452]], "relaxed_in": "r²SCAN+rVV10", "starting_structure": "a measured one from the Crystallography Open Database"}, "ground_state": {"method": "r²SCAN+rVV10", "program": "dft", "energy_above_hull_meV_per_atom": 187, "magnetic_order": "none"}, "notes_on_the_results": {"notes": ["A check of the slopes at some points suggests that the interpolation makes the electrons about 8% too heavy.", "The remaining notes are on the crystal's structure and ground state.", "Its volume ends 6% smaller than in the measured structure from which it began. The calculation leaves out thermal and zero-point expansion."], "on_the_method": {"known_error": "We have no test on crystals of molecules or on bands as narrow as its electrons' and holes', whose masses depend strongly on the functional, and whose real carriers often hop as small polarons."}}, "run_times": {"this_property": ["r²SCAN+rVV10 single point with band energies, 5 runs (64 atoms, 3×3×3 k-mesh): from 14 s (bands at 61 k-points) to 96 s (bands at 320 k-points) on 16 vCPUs, summing to 3.3 min.", "BoltzTraP2, band interpolation and Boltzmann transport (64 atoms, 10 bands, 361 irreducible k-points): 5 s on 4 vCPUs (AMD EPYC).", "Together these used 54 vCPU-minutes."]}}